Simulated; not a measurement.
{"formula": "NiRh2Ir", "space_group": "P4mm", "property": "Bader charges", "method": {"name": "r²SCAN, with Bader's analysis of the density", "program": "our DFT code", "known_error": "In our tests on over 100 crystals, our DFT code's and VASP's mean charges of an element differed by 0.01 e in the median, and by about 0.3 e at most, in perchlorates, where our DFT code's match a calculation with all the electrons."}, "notes": ["Sites are numbered by element in the order of the structure's list, and are given only where an element's atoms differ by 0.05 e or more.", "A Bader charge is not an oxidation state: in a salt it's usually smaller, and in an alloy it also counts how the atoms share the space.", "Our own script averages the atoms' charges, and gives any maximum of the density on a bond between two like atoms of a non-metal or metalloid to those atoms.", "Electrons between the atoms, as in an electride, count as an atom's unless the density has a maximum there.", "The values leave out spin–orbit coupling."], "caution": "The crystal's structure or ground state is in some doubt; see the notes after the results.", "structure": {"cell": {"a": 2.683, "c": 7.273}, "sites": [["Ni", "1a", 0, 0, 0], ["Rh", "1a", 0, 0, 0.4978], ["Rh", "1b", 0.5, 0.5, 0.7609], ["Ir", "1b", 0.5, 0.5, 0.2377]], "relaxed_in": "r²SCAN", "starting_structure": "a calculated one from the Alexandria database"}, "values": {"mean_charges_e": {"Ni": 0.25, "Rh": -0.03, "Ir": -0.2}, "charges_of_unlike_sites_e": {"Rh1": 0.06, "Rh2": -0.12}, "mean_basin_volumes_Å3": {"Ni": 9.9, "Rh": 13.7, "Ir": 15.1}}, "ground_state": {"method": "r²SCAN", "program": "our DFT code", "energy_above_hull_meV_per_atom": 41, "magnetic_order": "ferromagnetic"}, "notes_on_the_results": {"notes": ["The remaining notes are on the crystal's structure and ground state.", "DFT often gives a metal weak moments that the real one lacks, so this one's may not be real."]}, "run_times": {"this_property": ["Our DFT code, r²SCAN single point with Bader charges (4 atoms, 3,888 k-points, spin-polarised): 5.1 min on 4 vCPUs (Intel Xeon)."]}}